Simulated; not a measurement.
{"film": "amorphous In–Zn oxide (In:Zn = 1:2)", "defect": "one added H", "method": "Plane-wave PAW DFT in VASP 6.6.1, with the potentials In_d, Ga_d_GW, Zn, O and H, at 450 eV, in a periodic amorphous cell of about 72 metal atoms, made self-consistent at the one k-point (¼, ¼, ¼). Each run begins with a rough one in PBEsol, which in a charged cell gives a BRMIX warning, as it starts from neutral atoms. Every run is a single point at a structure that r²SCAN relaxed in our DFT code, in a cell that a learned potential had quenched. A defect's structure is a minimum from a search about one site. It needn't be the lowest there, nor its charge the stable one. The cell has one defect for about 100 O, and a uniform background cancels any charge. Its O are matched to the perfect film's by the least movement, which also names any vacant site, and a distance from the defect is from the nearest of that site and its H. r²SCAN and LAK are meta-GGAs, and HSE06 is a screened hybrid. A shift is a core electron's binding energy, as XPS sees it, less its element's mean in the perfect cell. An initial-state shift has no hole, and is that of the depth of r²SCAN's 1s level, for the metals too. A shift with the hole comes from the cost in total energy of taking an electron from one atom's O 1s, In 3d, Ga 2p or Zn 2p shell and out of the cell, while the valence electrons relax, without spin, and the atoms and the other core electrons are held. That cost less the 1s level's depth is set against its mean over eight O, or two atoms of that metal, drawn at random from the perfect cell, and the difference is added to the initial-state shift. A defect's cell is aligned with the perfect one on the levels of the half of the atoms that lie furthest from the defect. The atoms described are any hydroxyl's O, the nearest metal to any H on metal and, where electrons are trapped, the nearby metal or pair of metals whose spheres gain most s electrons in r²SCAN. Beside an H, those must also match the metals that hold the electrons in our DFT code. If that leaves no O or no metal, the most changed one is added, which is that within 4 Å whose 1s level the defect moves most, up or down. In, Ga and Zn count as bonded to O within 2.65, 2.35 and 2.5 Å, and to H within 2.45, 2.2 and 2.25, and H to O within 1.3.", "film's_making": "The film is modelled by 7 cubic, periodic and stoichiometric cells of 156 atoms, with no surface and no hydrogen of their own. A learned potential cooled each from a melt, at 10 K/ps from 1,900 to 700 K, at no pressure. 1 more of this film's cells was dropped for beginning to crystallise. r²SCAN relaxed the cells to zero pressure, though a cube keeps a shear stress of about 1 GPa, and aged them: it put a vacancy (neutral, and +2) or a proton at each O, or a hydride beside each metal atom, relaxed, undid that and relaxed again, and kept any form that was over 0.04 eV lower with no O–O or metal–metal bond. A wider search can still find lower ones. A sputtered or ALD film isn't made so, and its structure may differ.", "known_errors": "An initial-state shift can have the wrong sign beside a defect: in our first 450 or so defects, r²SCAN's hole added 0.4 to 1.0 eV at a hydroxyl, and took 0.3 to 1.0 eV from a metal with trapped electrons, 0.2 ± 0.1 from a hydride's metal and 0.1 ± 0.2 from an O beside a vacancy. Beside a charged defect that was alone, with no free carriers, the shifts would be roughly 0.2 eV higher for each positive charge and lower for each negative one, which can be 100% of them, and that isn't added. The few drawn atoms leave the zero of the shifts with a hole unsure by about 0.04 eV, or 8% of a shift of 0.5 eV. In five defects' cells, a cutoff of 600 eV or four k-points moved r²SCAN's shifts by at most 0.01 eV, or 2% of their mean size. Between gases, such shifts were within about 5% of those of PySCF with all electrons, though each metal had only two or three gases. No larger cell was tried, and no second code has repeated a film.", "lab_check": "Against hydroxyls' measured O 1s shifts in eight crystalline hydroxides and oxyhydroxides, r²SCAN's were 14% (0.16 eV) off on average, mostly too small, which passes our bar of 25%. LAK's and HSE06's were 12% off. In amorphous InGaZnO₄, ZnGa₂O₄ and ZnAl₂O₄, seven separations of O 1s from a metal's line, less the same in that metal's own oxide, were 92% (0.23 eV) off in r²SCAN, which misses that bar, though the sources themselves scatter by 0.1 to 0.3 eV. The shifts of metal–metal bonds in GaSe and InSe had the right sign and were 33% too small, but are too few for a test. No shift at a vacancy or a hydride was checked.", "series": "XPS shifts: added H atoms in amorphous In–Zn oxide (In:Zn = 1:2)", "cell": {"name": "cell 5, site 81, from a search of the whole cell", "atoms_with_no_defect": "In24 Zn48 O84", "side_Å": 12.48, "film's_density_g/cm³": 6.17}, "charge": "−1", "hydrogen_is": "a hydroxyl", "atoms_within_4_Å_of_the_defect_or_described_below,_by_their_numbers_in_this_cell,_xyz_in_Å": "H 156: 0.00 0.00 0.00; O 139: -0.77 -0.64 -0.23; O 122: 1.02 1.07 0.38; Zn 35: -2.16 0.47 0.66; Zn 24: 1.56 1.24 -1.55; In 4: 1.72 -0.29 1.87; In 15: -0.65 -0.98 -2.37; O 81: 1.84 -1.99 0.44; In 17: -0.23 -2.80 0.31; O 115: -0.21 -0.74 2.80; O 151: 1.44 -0.37 -2.55; In 20: 0.00 2.93 0.54; O 112: -2.04 2.26 -0.08; O 89: 0.33 -2.75 -1.75; O 98: 0.43 2.80 -1.70; Zn 43: -1.45 2.35 -1.95; O 80: -1.69 0.76 -3.01; In 19: 2.38 -2.20 -1.68; O 134: -3.75 -0.49 0.25; O 150: -2.18 -2.93 1.19; O 104: -0.40 2.82 2.66; In 18: -2.20 0.66 3.19; O 92: 3.73 0.40 1.34; Zn 65: -1.36 -2.31 2.96; O 96: -2.44 -2.26 -2.22", "about_this_form": ["Unlike most, this form came from a search of the whole cell, and its H lies within 3.5 Å of the site.", "In r²SCAN this form's highest filled level lies over the conduction edge or within 0.3 eV of it, so in a larger cell the band may take its electrons.", "Its H is bonded as at charge +1, and metals nearby trap the two further electrons. Except in Ga-rich films with no In, such forms nearly always lie over their site's form at +1 in HSE06, even with the Fermi level at the conduction edge.", "The film doesn't go back once this defect is undone, so its changes include a lasting rearrangement."], "atoms": [{"line": "O 1s of atom 139", "is": "a hydroxyl's O", "neighbours_(and_how_many_O_each_metal_has)": "Zn at 1.99 Å (3 O), In at 2.17 Å (6 O), In at 2.30 Å (6 O); H at 1.025 Å", "from_the_defect_Å": 1.03, "in_the_perfect_film": "Zn at 1.89 Å (4 O), In at 2.06 Å (6 O), In at 2.09 Å (6 O)", "moved_from_there_Å": 0.35, "initial-state_shift_in_r²SCAN_eV": 0.62, "of_which_the_change_from_the_perfect_film_eV": 1.68, "shift_with_the_hole_eV": {"r²SCAN": 1.18, "LAK": 1.28, "HSE06": 1.15}}, {"line": "In 3d of atom 18", "is": "a metal with a share of the trapped electrons", "neighbours": "O at 2.18, 2.19, 2.20 and 2.46 Å; nearest metal Zn at 2.54 Å", "from_the_defect_Å": 3.93, "in_the_perfect_film": "O at 2.08, 2.15, 2.16, 2.24 and 2.25 Å; nearest metal In at 3.07 Å", "moved_from_there_Å": 3.48, "s_electrons_gained_in_r²SCAN": 0.18, "initial-state_shift_in_r²SCAN_eV": 0.03, "of_which_the_change_from_the_perfect_film_eV": -0.48, "shift_with_the_hole_eV": {"r²SCAN": -0.72, "LAK": -0.79, "HSE06": -0.87}}, {"line": "Zn 2p of atom 35", "is": "a metal with a share of the trapped electrons", "neighbours": "O at 1.90, 1.94 and 1.99 Å; nearest metal In at 2.54 Å", "from_the_defect_Å": 2.31, "in_the_perfect_film": "O at 1.89, 2.01, 2.01 and 2.12 Å; nearest metal Zn at 3.20 Å", "moved_from_there_Å": 0.64, "s_electrons_gained_in_r²SCAN": 0.1, "initial-state_shift_in_r²SCAN_eV": 0.34, "of_which_the_change_from_the_perfect_film_eV": 0.66, "shift_with_the_hole_eV": {"r²SCAN": -0.44, "LAK": -0.57, "HSE06": -0.59}}], "other_atoms_within_4_Å": {"columns": "the atom (and its neighbours), its distance from the defect in Å, its initial-state shift in r²SCAN, and the change in that from the perfect film, in eV", "rows": ["O 122 (In2Zn) 1.52 -0.28 0.43", "Zn 24 (4 O) 2.52 -0.05 0.30", "In 4 (6 O) 2.56 -0.17 -0.04", "In 15 (6 O) 2.65 -0.23 0.46", "O 81 (In4) 2.75 -0.01 0.04", "In 17 (6 O) 2.83 0.05 0.24", "O 115 (In2Zn2, was InZn3) 2.90 -0.50 -0.34", "O 151 (In3Zn) 2.95 0.00 0.17", "In 20 (6 O) 2.98 -0.17 0.21", "O 112 (InZn3) 3.04 0.27 0.18", "O 89 (In3Zn) 3.27 -0.05 0.32", "O 98 (InZn3) 3.31 0.02 0.29", "Zn 43 (4 O) 3.38 0.15 0.12", "O 80 (In2Zn2) 3.54 0.48 0.21", "In 19 (6 O) 3.65 -0.20 0.10", "O 134 (InZn3) 3.79 0.04 0.05", "O 150 (In2Zn2) 3.84 -0.17 0.12", "O 104 (In2Zn2) 3.90 -0.21 -0.12", "O 92 (In2Zn2) 3.98 0.04 0.13", "Zn 65 (5 O, was 4 O) 4.00 -0.51 -0.42", "O 96 (In2Zn2) 4.00 0.11 0.27"]}, "initial-state_shifts_in_r²SCAN_of_the_cell's_83_O_other_than_a_hydroxyl's": {"mean_change_from_the_perfect_film_of_the_13_within_4_Å_eV": 0.13, "greatest_eV": {"here": 0.93, "at_the_same_sites_in_the_perfect_film": 0.74}, "number_over_+0.8_eV": {"here": 1, "at_the_same_sites_in_the_perfect_film": 0}}, "rough_addition_to_the_shifts_beside_the_defect_if_it_were_alone,_with_no_background_or_free_carriers,_as_a_point_charge_in_the_film's_calculated_static_permittivity_eV": -0.19, "mean_seconds_for_one_hole_on_16_vCPUs,_with_the_last_two_starting_from_r²SCAN's_orbitals": {"the start in PBEsol": 342, "r²SCAN": 478, "LAK": 661, "HSE06": 2363}, "run_times": ["r²SCAN ground state, with core levels and field gradients, in VASP, 2 runs (156 to 157 atoms): 565 to 573 s each on 16 vCPUs (AMD EPYC).", "single points with a core hole in r²SCAN, then LAK, then HSE06, in VASP, 3 runs (157 atoms): 2,902 to 4,668 s each on 16 vCPUs (AMD EPYC).", "LAK ground state, with core levels and field gradients, in VASP (157 atoms): 559 s on 16 vCPUs (Intel Xeon).", "HSE06 ground state, with core levels and field gradients, in VASP (157 atoms): 2,548 s on 16 vCPUs (Intel Xeon)."]}